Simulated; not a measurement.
{"formula": "AuTe2F", "space_group": "Cm", "property": "Mössbauer parameters", "of": {"nucleus": "197Au"}, "method": {"name": "r²SCAN+rVV10", "program": "dft", "known_error": "Those of linear gold(I) were 11 to 38% too small, and those of square-planar gold(III) up to 1.9 mm/s off, most of all where the measured one is near zero."}, "notes": ["Spin–orbit coupling is left out, which can move the gradients at and beside Au and Te. In our tests it moved some heavy elements' by next to nothing, and Bi's in Bi₂Se₃ by over half.", "The line was fitted to shifts from −1.47 to +2.45 mm/s, so one outside that range may be further off."], "caution": "The crystal's structure or ground state is in some doubt; see the notes after the results.", "structure": {"cell": {"a": 10.976, "b": 3.994, "c": 4.589, "beta": 103.56}, "sites": [["Au", "2a", 0, 0, 0], ["Te", "2a", 0.3876, 0, 0.6532], ["Te", "2a", 0.6019, 0, 0.3617], ["F", "2a", 0.2529, 0, 0.9083]], "relaxed_in": "r²SCAN+rVV10", "starting_structure": "a calculated one from the Open Quantum Materials Database"}, "values": {"sites": {"Au": {"isomer_shift_mm_per_s": null, "quadrupole_splitting_mm_per_s": 3.33, "Vzz_1e21_V_per_m2": 31.1, "asymmetry": 0.24, "Vzz_axis": "at 88° to its shortest bond (to Te)"}}}, "ground_state": {"method": "r²SCAN+rVV10", "program": "dft", "energy_above_hull_meV_per_atom": 85, "magnetic_order": "none"}, "notes_on_the_results": {"notes": ["The parameters are for atoms at rest. Velocities are for the γ ray of 77.3 keV. The splitting has the sign of eQVzz, for the ground level's tabulated quadrupole moment Q of +547 mb (Stone, IAEA, INDC(NDS)-0833, 2021).", "At Au the isomer shift comes out as +2.55 mm/s.", "By Löwdin's projections in the DFT code, Au's d orbitals hold 9.57 electrons, and dxy + dx²−y² − (dxz + dyz)/2 − dz² is −0.29, with z along the axis of Vzz. These counts move charge from anions to cations, so they compare only between sites with like neighbours, and to about 0.03 electron. A positive imbalance makes Vzz more positive, but uneven p orbitals, which aren't counted, often outweigh it.", "The isomer shift is against a source in Pt, from the density at the nucleus by a straight line that is fitted to the measured shifts of 12 sites. It misses those by nearly a fifth of their range, so the shift isn't given as a value.", "The remaining notes are on the crystal's structure and ground state.", "The ground state's bands, in r²SCAN+rVV10, touch or overlap only slightly, and that functional can close a real gap."]}, "run_times": {"this_property": ["r²SCAN+rVV10 single point with electric field gradients (4 atoms, 12,168 k-points): 4.3 min on 16 vCPUs (Intel Xeon).", "r²SCAN+rVV10 single point with electric field gradients on a coarser k-mesh as a check (4 atoms, 4,410 k-points): 5.4 min on 4 vCPUs (Intel Xeon).", "r²SCAN+rVV10 single point (4 atoms, 2,592 k-points): 27 s on 16 vCPUs (AMD EPYC).", "Together these used 98 vCPU-minutes."]}}